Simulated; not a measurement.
{"formula": "GdErO2Se", "space_group": "P3m1", "property": "effective masses", "method": {"name": "r²SCAN without spin–orbit coupling or phonons, as the bare bands' conductivity masses, averaged over each edge's carriers at 300 K", "program": "Our DFT code and BoltzTraP2 26.3.1", "known_error": "We have no test on magnets, whose masses depend strongly on the functional."}, "notes": ["A carrier's mass is the harmonic mean over directions.", "The distance to the next band is the least at one k-point, among the states within 0.1 eV of the edge.", "The masses are averaged over magnetic domains.", "Spin–orbit coupling on its heavy atoms can change the masses markedly.", "Real 4f levels, which are left out, can lie within the gap, and then take the place of a band edge.", "The moments are held in their order, which a real crystal may have lost at 300 K. Another order, even of nearly the same energy, can halve or double a heavy mass.", "The magnetic cell is 4 times as large as the crystal's primitive cell. That folds the bands, so the next band can be the same one, brought from another wavevector.", "The remaining notes are on the crystal's structure and ground state.", "Er is calculated as trivalent, with its 4f electrons held in the core, so their moment and levels are left out. Its PAW file is pslibrary's, regenerated with an added f projector that was set by agreement with VASP.", "The gap in r²SCAN is usually too narrow, but the 4f levels that are left out, above all Pr's and Tb's, can really lie inside a wide gap, and make the real one narrower still.", "r²SCAN can choose the wrong magnetic order, or give one to a crystal that really has none."], "structure": {"cell": {"a": 3.835, "c": 6.801}, "sites": [["Gd", "1a", 0, 0, 0], ["Er", "1b", "1/3", "2/3", 0.4184], ["O", "1a", 0, 0, 0.3402], ["O", "1b", "1/3", "2/3", 0.0902], ["Se", "1c", "2/3", "1/3", 0.7052]], "relaxed_in": "r²SCAN", "starting_structure": "a calculated one from the Open Quantum Materials Database"}, "values": {"electron_mass_mₑ": 0.89, "electron_masses_by_direction_mₑ": {"in the ab plane": 0.92, "along c": 0.84}, "electron_density_of_states_mass_mₑ": 1.0, "effective_density_of_conduction_states_at_300_K_per_cm3": 2.5e+19, "distance_to_the_next_conduction_band_of_its_spin_eV": 0.07, "hole_mass_mₑ": 0.82, "hole_masses_by_direction_mₑ": {"in the ab plane": 0.58, "along c": 4.5}, "hole_density_of_states_mass_mₑ": 2.1, "effective_density_of_valence_states_at_300_K_per_cm3": 7.5e+19, "distance_to_the_next_valence_band_of_its_spin_eV": 0.0}, "ground_state": {"method": "r²SCAN", "program": "our DFT code", "energy_above_hull_meV_per_atom": 7, "magnetic_order_without_the_4f_moments_of_Er": "antiferromagnetic"}, "notes_on_the_results": {"notes": ["Two bands of one spin meet at the valence top, to within 5 meV."]}, "run_times": {"this_property": ["Our DFT code, r²SCAN single point with band energies, 6 runs (20 atoms, 144 k-points, spin-polarised): from 91 s (bands at 261 k-points) to 5.5 min (bands at 264 k-points) on 16 vCPUs, summing to 17 min.", "BoltzTraP2, band interpolation and Boltzmann transport (20 atoms, 10 bands, 794 irreducible k-points): 24 s on 4 vCPUs (AMD EPYC).", "Together these used 4.5 vCPU-hours."]}}